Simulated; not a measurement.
{"formula": "Y2FeZnC", "space_group": "P4/mmm", "property": "magnetic ordering temperature, exchange couplings and magnons", "method": {"name": "r²SCAN linear response, with a classical Monte Carlo", "program": "The DFT code and UppASD 6.0.2"}, "notes": ["The spins are turned slightly, with all the electrons free to relax, and the energy is mapped on E = −Σ J e·e over pairs of unit vectors, so a positive J favours parallel spins.", "The model leaves out anisotropy, which can hold a collinear order against a small gain.", "The Curie–Weiss temperature is much rougher than an ordering temperature, and can have the wrong sign where couplings compete.", "A coupling's neighbours are the number of such pairs that an atom of its first site has, on average.", "The remaining notes are on the crystal's structure and ground state.", "r²SCAN can give a metal moments that are too large, or that the real one lacks, and can choose the wrong order."], "caution": "Some of these results are doubtful; see the notes after them.", "values": {"neel_temperature_K": null, "mean_field_temperature_K": null, "curie_weiss_temperature_K": 166, "model_keeps_the_order": false, "magnon_bandwidth_meV": null, "mean_spins_by_hirshfeld_partitioning_μB": {"Fe": 2.05}, "chief_couplings": [{"pair": "Fe–Fe", "distance_Å": 3.72, "neighbours": 2, "spins": "opposed", "J_meV": -0.07}, {"pair": "Fe–Fe", "distance_Å": 4.97, "neighbours": 4, "spins": "parallel", "J_meV": 7.5}, {"pair": "Fe–Fe", "distance_Å": 6.21, "neighbours": 8, "spins": "opposed", "J_meV": 2.9}, {"pair": "Fe–Fe", "distance_Å": 7.03, "neighbours": 4, "spins": "parallel", "J_meV": -9.2}, {"pair": "Fe–Fe", "distance_Å": 7.44, "neighbours": 2, "spins": "parallel", "J_meV": 22.3}, {"pair": "Fe–Fe", "distance_Å": 7.95, "neighbours": 8, "spins": "opposed", "J_meV": -5.3}, {"pair": "Fe–Fe", "distance_Å": 8.95, "neighbours": 8, "spins": "parallel", "J_meV": 2.1}, {"pair": "Fe–Fe", "distance_Å": 14.05, "neighbours": 4, "spins": "parallel", "J_meV": -3.3}]}, "structure": {"cell": {"a": 4.969, "c": 3.722}, "sites": [["Y", "2e", 0, 0.5, 0.5], ["Fe", "1a", 0, 0, 0], ["Zn", "1c", 0.5, 0.5, 0], ["C", "1b", 0, 0, 0.5]], "relaxed_in": "r²SCAN", "starting_structure": "a calculated one from the Alexandria database"}, "ground_state": {"method": "r²SCAN", "program": "dft", "energy_above_hull_meV_per_atom": 0, "magnetic_order": "antiferromagnetic"}, "notes_on_the_results": {"notes": ["The state that began with all its spins parallel has moments of quite other sizes, and lies 180 meV per spin above this order in r²SCAN, which is far more than in the model. So its spins don't follow the model, and none of these values can be relied on.", "In this calculation it is a metal. The spins of Fe are given the atoms' own moments, by Hirshfeld's partitioning, since the DFT code's figure for the moment that turns with each is much smaller, or of the other sign. The magnons depend on that choice, and are rough.", "All of one atom's couplings add up to: Fe +61.3 meV. In such a sum each counts as positive where it favours this order. The model fades them out between 12 and 24 Å, and each sum is of the faded ones, though the chief couplings are given whole. In the model, parallel spins lie 9.2 meV per spin above this order, with the structure held.", "Cooled in UppASD, the model ends in another collinear order, 29 meV per spin below this order. That gain is 48.7% of the cooled state's energy. In that state the Fe–Fe pairs at 4.97 Å that are parallel in this order have a mean cosine of 0.00, and the Fe–Fe pairs at 7.03 Å that are parallel in this order have a mean cosine of −1.00.", "In a classical Monte Carlo (UppASD) the cooled state orders at 359 K, against 462 K in mean field. Since that state isn't the collinear order that was calculated, neither of its temperatures is given as a value. Couplings from small turns may not hold so far from the calculated order, so they suggest only that turning some spins would lower it.", "The response is on a k-mesh of 500 points, with a smearing of 0.1 eV.", "A metal's distant couplings converge slowly. In our test on 142 metals of up to 16 atoms, by the force theorem, a k-mesh 1.5 times as fine, with the couplings faded out by 36 Å, changed the mean-field temperature by a median 1%. It changed those stiffnesses and magnon speeds that we would give as values by a median 3%, and one in ten by over 14%, and it reversed the order's stability against small turns in 9 of the metals."]}, "run_times": {"this_property": ["r²SCAN single point (10 atoms, 96 k-points, spin-polarised, light settings): 10 s on 4 vCPUs (AMD EPYC).", "r²SCAN single point with exchange couplings (10 atoms, 500 k-points, spin-polarised): 9.0 min on 8 vCPUs (Intel Xeon).", "UppASD, classical Heisenberg Monte Carlo temperature scan with the model's ground state (2 spins and 632 couplings per cell, supercells of some thousands of spins): 8.4 min on 2 vCPUs (AMD EPYC).", "Together these used 89 vCPU-minutes."]}}